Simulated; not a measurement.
{"formula": "Ba3Ga4Ge4", "space_group": "C2/m", "property": "orbital make-up of the electronic states", "method": {"name": "r²SCAN, with Löwdin's projections of the states", "program": "our DFT code", "known_error": "In our tests on 61 crystals, our DFT code and VASP agreed within 0.05 eV on a centre and 1 point on a share nine times in ten, but another choice of orbitals often changes a share by 10 to 60% of itself, and typically moves a centre by 0.1 eV, or by 0.3 for an early metal's d and 0.7 for a metal's p."}, "notes": ["Our DFT code projects the states on free atoms' orbitals, made orthogonal by Löwdin's method, and our own script averages over energy, so counts and shares are approximate.", "A shell's centre is the mean energy of the middle 80% of its filled states, over all its element's atoms, and its marks are the means around their 10% and 90% points. Its count includes its share of the bonds, so a formally empty shell has one too.", "Energies are from the Fermi level, and states are counted down to −17 eV. A shell may have gaps between its marks, so its centre is a mean and needn't be a level. Weight in a distant band can pull a mark far out, and the centre too.", "Densities of states are of both spins, and are converged to about 5%, except beside narrow peaks and in dips. Those at the Fermi level are averaged over about 0.1 eV, so beside a steep edge they take in its tail.", "The rest of the states lies in shells that aren't named, such as most elements' outer s, or in no orbital, as between the atoms. Most metals' empty p shells aren't projected on, so their neighbours' counts and shares take in part of that weight.", "The empty d shell of Ba is projected on for the shares, and not for the counts.", "The d shell of Ba is wide enough to take in part of the neighbours' states, so its weight at the Fermi level can be too high.", "These states are calculated without spin–orbit coupling, which would split Ba 5p."], "structure": {"cell": {"a": 25.682, "b": 4.369, "c": 5.136, "beta": 100.1}, "sites": [["Ba", "2a", 0, 0, 0], ["Ba", "4i", 0.3509, 0, 0.8796], ["Ga", "4i", 0.0968, 0, 0.5169], ["Ga", "4i", 0.2479, 0, 0.2651], ["Ge", "4i", 0.1968, 0, 0.6886], ["Ge", "4i", 0.4509, 0, 0.406]], "relaxed_in": "r²SCAN", "starting_structure": "a calculated one from the Alexandria database"}, "values": {"filled_shells": {"Ba 5p": {"electrons_per_atom": 5.9, "centre_eV": -13.87, "lower_mark_eV": -14.1, "upper_mark_eV": -13.0}, "Ga 4s": {"electrons_per_atom": 1.3, "centre_eV": -6.23, "lower_mark_eV": -10.1, "upper_mark_eV": -1.9}, "Ga 4p": {"electrons_per_atom": 2.2, "centre_eV": -3.39, "lower_mark_eV": -10.4, "upper_mark_eV": -0.7}, "Ge 4s": {"electrons_per_atom": 1.4, "centre_eV": -8.71, "lower_mark_eV": -10.7, "upper_mark_eV": -4.4}, "Ge 4p": {"electrons_per_atom": 3.1, "centre_eV": -3.02, "lower_mark_eV": -7.4, "upper_mark_eV": -1.0}}, "states_at_the_fermi_level_per_eV_per_atom": 0.26, "mean_states_per_eV_per_atom_in_ranges_from_the_fermi_level": {"−1.5 to 0 eV": 0.38, "−0.3 to 0 eV": 0.28, "0 to 0.3 eV": 0.27, "0 to 1.5 eV": 0.41}, "shares_at_the_fermi_level_percent": {"Ba 5d": 35, "Ga 4p": 27, "Ge 4p": 22, "Ga 4s": 8, "Ge 4s": 3, "the rest": 5}, "states_at_the_fermi_level_per_eV_per_atom_of_its_element": {"Ba 5d": 0.33, "Ga 4s": 0.058, "Ga 4p": 0.2, "Ge 4s": 0.02, "Ge 4p": 0.16}}, "ground_state": {"method": "r²SCAN", "program": "our DFT code", "energy_above_hull_meV_per_atom": 43, "magnetic_order": "none"}, "notes_on_the_results": {"notes": ["Within 1.5 eV of the Fermi level the density of states, per eV and atom and averaged over about 0.1 eV, is highest (0.60) at −1.40 eV. Within 1.5 eV of the Fermi level it is lowest (0.25) at +0.05 eV."]}, "run_times": {"this_property": ["Our DFT code, r²SCAN single point with density of states, 2 runs (11 atoms, 448 k-points, 2,925-point k-mesh for the density of states): 1.7 to 2.1 min each on 16 vCPUs (AMD EPYC).", "Of these, the runs added for the analysis of the shells (methods run: r²SCAN) used 27 vCPU-minutes.", "Of these, the runs added for the analysis of the Fermi level (methods run: r²SCAN) used 33 vCPU-minutes.", "A calculation may also rest on runs that weren't added for it."]}}